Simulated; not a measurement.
{"formula": "CaMn4P12", "space_group": "Im-3", "property": "orbital make-up of the electronic states", "method": {"name": "r²SCAN, with Löwdin's projections of the states", "program": "our DFT code", "known_error": "In our tests on 61 crystals, our DFT code and VASP agreed within 0.05 eV on a centre and 1 point on a share nine times in ten, but another choice of orbitals often changes a share by 10 to 60% of itself, and typically moves a centre by 0.1 eV, or by 0.3 for an early metal's d and 0.7 for a metal's p."}, "notes": ["Our DFT code projects the states on free atoms' orbitals, made orthogonal by Löwdin's method, and our own script averages over energy, so counts and shares are approximate.", "A shell's centre is the mean energy of the middle 80% of its filled states, over all its element's atoms, and its marks are the means around their 10% and 90% points. Its count includes its share of the bonds, so a formally empty shell has one too.", "Energies are from the Fermi level, and states are counted down to −12 eV, or −17 for P 3p. A shell may have gaps between its marks, so its centre is a mean and needn't be a level. Weight in a distant band can pull a mark far out, and the centre too.", "Densities of states are of both spins, and are converged to about 5%, except beside narrow peaks and in dips. Those at the Fermi level are averaged over about 0.1 eV, so beside a steep edge they take in its tail.", "The rest of the states lies in shells that aren't named, such as most elements' outer s, or in no orbital, as between the atoms. Most metals' empty p shells aren't projected on, so their neighbours' counts and shares take in part of that weight.", "The empty d shell of Ca is projected on for the shares, and not for the counts.", "The d shell of Ca is wide enough to take in part of the neighbours' states, so its weight at the Fermi level can be too high.", "The remaining notes are on the crystal's structure and ground state.", "r²SCAN can give a metal moments that are too large, or that the real one lacks, and can choose the wrong order."], "values": {"filled_shells": {"Mn 3d": {"electrons_per_atom": 5.9, "centre_eV": -2.51, "lower_mark_eV": -5.0, "upper_mark_eV": -0.7}, "P 3p": {"electrons_per_atom": 3.5, "centre_eV": -4.37, "lower_mark_eV": -9.3, "upper_mark_eV": -1.6}}, "states_at_the_fermi_level_per_eV_per_atom": 0.29, "mean_states_per_eV_per_atom_in_ranges_from_the_fermi_level": {"−1.5 to 0 eV": 0.36, "−0.3 to 0 eV": 0.47, "0 to 0.3 eV": 0.26, "0 to 1.5 eV": 0.41}, "shares_at_the_fermi_level_percent": {"Mn 3d": 64, "P 3p": 25, "Ca 3d": 1, "the rest": 10}, "states_at_the_fermi_level_per_eV_per_atom_of_its_element": {"Ca 3d": 0.031, "Mn 3d": 0.79, "P 3p": 0.1}}, "structure": {"cell": {"a": 7.962}, "sites": [["Ca", "2a", 0, 0, 0], ["Mn", "8c", 0.25, 0.25, 0.25], ["P", "24g", 0, 0.1434, 0.3547]], "relaxed_in": "r²SCAN", "starting_structure": "a calculated one from the Alexandria database"}, "ground_state": {"method": "r²SCAN", "program": "our DFT code", "energy_above_hull_meV_per_atom": 81, "magnetic_order": "ferromagnetic"}, "notes_on_the_results": {"notes": ["Within 1.5 eV of the Fermi level the density of states, per eV and atom and averaged over about 0.1 eV, is highest (0.67) at the lower end of that range. Within 1.5 eV of the Fermi level it is lowest (0.18) at −0.65 eV."]}, "run_times": {"this_property": ["Our DFT code, r²SCAN single point with density of states, 2 runs (17 atoms, 7×7×7 k-mesh, 12×12×12 k-mesh for the density of states, spin-polarised): 62 to 69 s each on 16 vCPUs (Intel Xeon).", "Of these, the runs added for the analysis of the shells (methods run: r²SCAN) used 17 vCPU-minutes.", "Of these, the runs added for the analysis of the Fermi level (methods run: r²SCAN) used 18 vCPU-minutes.", "A calculation may also rest on runs that weren't added for it."]}}